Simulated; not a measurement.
{"formula": "Ti3Ta2Co2", "space_group": "C2/m", "property": "relaxed structure and formation energy", "method": {"name": "r²SCAN", "program": "dft", "known_error": "On magnetic metals in our tests, it missed measured formation enthalpies by 0.08 eV per atom and volumes by 2% on average. Its competing phases and elements may have used any of our builds. Put on one zero, their energies agreed within 0.13 meV per atom in nine of ten, but about one magnetic run in fifty ended in another state."}, "notes": ["A learned potential took the relaxation's first steps, and DFT finished it. No distortion of lower symmetry was looked for, except any that an order of spins or orbitals brings, so the crystal may be unstable against one.", "The values with spin–orbit coupling rest on a further run, with no atom moved and the spins started along c. All the others leave it out.", "The hull is built from a list of measured and predicted phases of these elements, in the same method. Most of those were relaxed by a learned potential and then loosely by DFT, which in a few left the potential's cell as it was.", "In our tests the cohesive energies of 22 transition metals missed by 0.4 eV per atom on average, and a compound carries its elements' errors in proportion.", "The states at the Fermi level are averaged over about 0.1 eV.", "A label such as Ti1 counts that element's sites, in the structure's order.", "The formation energy is relative to ω-Ti (lower in r²SCAN than its usual form), bcc Ta and ferromagnetic fcc Co (lower in r²SCAN than its usual form).", "Our list of phases has no other structure of this formula, so none was compared.", "r²SCAN puts the magnetic metals Cr, Fe and Co too low in energy beside many of their compounds, so one that has been made can seem unstable, most of all where that element is among its competing phases. In our tests, the formation energies of CoSb, Co₂P, Zr₂Co, HfCo₂, FeGe, FeSi and Cr₃Si lay about 0.1 to 0.2 eV per atom above measured ones, but those of Pt's alloys with Cr or Fe (CrPt₃, FePt, FePt₃ and Fe₃Pt) lay about as far below.", "r²SCAN can give a metal moments that are too large, or that the real one lacks, and can choose the wrong order."], "caution": "Some of these results are doubtful; see the notes after them.", "structure": {"cell": {"a": 10.346, "b": 2.955, "c": 7.748, "beta": 115.08}, "sites": [["Ti", "2a", 0, 0, 0], ["Ti", "4i", 0.1101, 0, 0.4445], ["Ta", "4i", 0.3438, 0, 0.1733], ["Co", "4i", 0.3356, 0, 0.762]], "relaxed_in": "r²SCAN", "before_relaxation": {"source": "a calculated one from the Alexandria database", "space_group": "C2/m", "cell": {"a": 10.371, "b": 2.976, "c": 7.745, "beta": 115.04}, "sites": [["Ti", "2a", 0, 0, 0], ["Ti", "4i", 0.1106, 0, 0.4456], ["Ta", "4i", 0.3446, 0, 0.1738], ["Co", "4i", 0.3365, 0, 0.7624]]}}, "values": {"formation_energy_eV_per_atom": -0.136, "energy_above_hull_meV_per_atom": 100, "cohesive_energy_eV_per_atom": 5.77, "band_gap_eV": 0.0, "states_at_fermi_level_per_eV_per_atom": 0.59, "unenhanced_sommerfeld_coefficient_mJ_per_K2_per_mol_of_atoms": 1.4, "density_g_per_cm3": 9.65, "volume_Å3_per_atom": 15.33, "magnetic_order": "ferromagnetic", "kind_of_order_is_decided_in_this_method": false, "net_moment_μB_per_formula_unit": 0.55, "formation_energy_with_spin_orbit_eV_per_atom": -0.14, "band_gap_with_spin_orbit_eV": 0.0, "states_at_fermi_level_with_spin_orbit_per_eV_per_atom": 0.58, "dimensions_of_bonding": 3, "is_polar": false, "nearest_neighbours_Å": {"Ti–Co": 2.41, "Ta–Co": 2.58}, "neighbours": {"Ti1": "4 Co at 2.41 Å, 6 Ta (4 at 2.90 and 2 at 3.23 Å) and 4 Ti (2 at 2.96 and 2 at 3.14 Å)", "Ti2": "3 Co (2 at 2.41 and 1 at 2.57 Å), 6 Ti at 2.75 to 3.14 Å and 4 Ta (2 at 3.05 and 2 at 3.16 Å)", "Ta": "4 Co (2 at 2.58, 1 at 3.14 and 1 at 3.15 Å, the nearest two 70° apart), 7 Ti at 2.90 to 3.23 Å and 4 Ta at 2.96 Å", "Co": "5 Ti (4 at 2.41 and 1 at 2.57 Å), 4 Ta (2 at 2.58, 1 at 3.14 and 1 at 3.15 Å) and 2 Co at 2.96 Å"}, "lowest_mixture_of_other_formulas": [{"formula": "TiCo", "space_group": "Pm-3m", "share_of_atoms": 0.571, "formation_energy_eV_per_atom": -0.408, "structure_is_from": "the Materials Project"}, {"formula": "Ta", "space_group": "P-42_1m", "share_of_atoms": 0.286, "formation_energy_eV_per_atom": -0.01, "lies_below_the_elements_reference": true, "structure_is_from": "the Materials Project"}, {"formula": "Ti", "share_of_atoms": 0.143}], "energy_above_that_mixture_meV_per_atom": 100}, "notes_on_the_results": {"notes": ["The magnetic order is undecided, since the lowest states are too close to rank with confidence."]}, "run_times": {"relaxation_and_ground_state": ["The learned potential PET-OMat, first guess at the structure, which DFT may not use (7 atoms): 6 s on 4 vCPUs (AMD EPYC).", "r²SCAN single point, 2 runs (7 atoms): 13 s (432 k-points, light settings) and 18 s (108 k-points, spin-polarised) on 4 vCPUs (AMD EPYC).", "r²SCAN single point, 16 runs (spin-polarised): from 10 s (7 atoms, 432 k-points, light settings) to 2.3 min (28 atoms, 144 k-points, light settings) on 16 vCPUs (AMD EPYC), summing to 6.8 min.", "r²SCAN relaxation, 2 runs (spin-polarised): 21 s (7 atoms, 400 k-points, 6 steps) and 60 s (14 atoms, 432 k-points, 5 steps) on 16 vCPUs (AMD EPYC).", "r²SCAN single point, 5 runs (spin-polarised, light settings): from 56 s (14 atoms, 216 k-points) to 7.1 min (28 atoms, 144 k-points) on 16 vCPUs (AMD EPYC), summing to 11 min.", "r²SCAN single point with band energies (7 atoms, 864 k-points, bands at 571 k-points, spin-polarised): 32 s on 16 vCPUs (AMD EPYC).", "r²SCAN single point with density of states (7 atoms, 200 k-points, 1,600-point k-mesh for the density of states, spin-polarised): 15 s on 16 vCPUs (AMD EPYC).", "r²SCAN+SOC single point with density of states (7 atoms, 200 k-points, 1,600-point k-mesh for the density of states): 46 s on 16 vCPUs (AMD EPYC).", "Together these used 5.7 vCPU-hours."]}}